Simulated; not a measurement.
{"formula": "Li2CoI4", "space_group": "I-42m", "property": "Bader charges", "method": {"name": "r²SCAN+U+rVV10 (U = 2.3 eV on Co), with Bader's analysis of the density", "program": "our DFT code", "known_error": "In our tests on over 100 crystals, our DFT code's and VASP's mean charges of an element differed by 0.01 e in the median, and by about 0.3 e at most, in perchlorates, where our DFT code's match a calculation with all the electrons."}, "notes": ["A Bader charge is not an oxidation state: in a salt it's usually smaller, and in an alloy it also counts how the atoms share the space.", "Our own script averages the atoms' charges, and gives any maximum of the density on a bond between two like atoms of a non-metal or metalloid to those atoms.", "The values leave out spin–orbit coupling.", "The remaining notes are on the crystal's structure and ground state.", "In our tests on five chlorides and bromides, the gap in r²SCAN with a U was up to 1.5 eV too narrow.", "With spin–orbit coupling a gap in r²SCAN+U+rVV10 is usually too narrow, so it needn't be nearer the real one than the gap without.", "r²SCAN+U+rVV10 can choose the wrong magnetic order, or give one to a crystal that really has none."], "structure": {"cell": {"a": 6.324, "c": 11.989}, "sites": [["Li", "4d", 0, 0.5, 0.25], ["Co", "2a", 0, 0, 0], ["I", "8i", 0.2466, 0.2466, 0.1179]], "relaxed_in": "r²SCAN+U+rVV10 (U = 2.3 eV on Co)", "starting_structure": "a calculated one, made by putting other elements into a structure from the Materials Project or the Crystallography Open Database and relaxing it with the learned potential PET-OMat"}, "values": {"mean_charges_e": {"Li": 0.89, "Co": 0.91, "I": -0.67}, "mean_basin_volumes_Å3": {"Li": 4.1, "Co": 15.6, "I": 53.8}}, "ground_state": {"method": "r²SCAN+U+rVV10", "program": "our DFT code", "energy_above_hull_meV_per_atom": 12, "magnetic_order": "antiferromagnetic"}, "run_times": {"this_property": ["Our DFT code, r²SCAN+U+rVV10 single point with Bader charges (14 atoms, 108 k-points, spin-polarised): 36 s on 16 vCPUs (AMD EPYC)."]}}